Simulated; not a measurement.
{"formula": "MnN", "space_group": "Fm-3m", "property": "surface energy and work function", "of": {"face": "(1 0 0)", "termination": "MnN, with MnN at 2.07 Å beneath it as cut"}, "method": {"name": "r²SCAN on a slab", "program": "dft", "known_error": "In our r²SCAN tests on four faces of Fe and Ni, work functions were 0.25 to 1.0 eV too low, and Fe's mean surface energy matched measurement; other magnets' are untested."}, "notes": ["The slab was started in the crystal's magnetic order, and no other was tried at the face.", "The surface stress is rough: in our test on one face of a metal, it went from 0.8 to 1.9 N/m with the mesh and the thickness.", "The moments are sizes, for each element's outermost atoms, however deep those lie. Each is within a sphere whose radius is about 0.4 of its atom's shortest bond, so a change in that bond at the face changes the value by that alone.", "The cut breaks 45.2 Mn–Mn (2.95 Å) and 22.6 Mn–N (2.07 Å) bonds per nm², for the two new faces together.", "The slab is bare and stoichiometric. A learned potential (PET-OMat) chose its cut and starting positions, from which r²SCAN relaxed it. A reconstruction may have been missed, and no other thickness was tried.", "The remaining notes are on the crystal's structure and ground state.", "r²SCAN can give a metal moments that are too large, or that the real one lacks, and can choose the wrong order.", "r²SCAN's large moments on Mn made several metals' volumes over 5% too large in our tests."], "caution": "The crystal's structure or ground state is in some doubt; see the notes after the results.", "structure": {"cell": {"a": 4.188}, "sites": [["Mn", "4a", 0, 0, 0], ["N", "4b", 0.5, 0.5, 0.5]], "relaxed_in": "r²SCAN", "starting_structure": "a calculated one from the Materials Project", "slab": {"atoms": 12, "thickness_A": 12.4, "surface_cell": {"a": 2.98, "b": 2.98, "gamma": 90.0}}}, "values": {"surface_energy_J_per_m2": 0.98, "work_function_eV": 3.75, "tensile_surface_stress_averaged_over_directions_N_per_m": 4.2, "outer_atoms_move_out_from_slab_middle_A": {"Mn": -0.07, "N": -0.07}, "moment_within_spheres_of_topmost_atoms_μB": {"Mn": 3.49}, "their_moment_within_spheres_in_the_crystal_μB": {"Mn": 3.3}}, "ground_state": {"method": "r²SCAN", "program": "dft", "energy_above_hull_meV_per_atom": 0, "magnetic_order": "antiferromagnetic"}, "notes_on_the_results": {"notes": ["The remaining notes are on the crystal's structure and ground state.", "In its magnetic order, a distortion strains the crystal by up to 1.0%, which is averaged out in the structure that is given."]}, "run_times": {"this_property": ["The learned potential PET-OMat, first guess at the structure, which DFT may not use (4 atoms): 8 s on 4 vCPUs (Intel Xeon).", "The learned potential PET-OMat, screening and relaxations of candidate slabs, 2 runs (at most 96 atoms): 27 s (1 face) and 61 s (7 faces) on 16 vCPUs.", "r²SCAN relaxation in a fixed cell, 3 runs (spin-polarised, cell with vacuum): from 58 s (12 atoms, 169 k-points, 5 steps) to 7.5 min (24 atoms, 81 k-points, 5 steps) on 16 vCPUs, summing to 16 min.", "r²SCAN single point, 4 runs (spin-polarised): from 34 s (12 atoms, 361 k-points, cell with vacuum) to 3.2 min (48 atoms, 78 k-points, cell with vacuum) on 16 vCPUs (AMD EPYC), summing to 7.1 min.", "r²SCAN single point, 2 runs (4 atoms, spin-polarised): 17 s (5,776 k-points) and 92 s (5,915 k-points) on 4 vCPUs (AMD EPYC).", "Together these used 6.6 vCPU-hours.", "These runs were for 3 cuts of its faces together."]}}